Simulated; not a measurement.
{"formula": "AlAs", "space_group": "F-43m", "property": "the elastic constants, and the bulk, shear and Young's moduli", "method": {"name": "small strains, starting from the crystal as relaxed in LAK", "program": "VASP 6.6.1", "run_in": "LAK", "as_run": ["VASP strained the relaxed crystal, in LAK."], "in_general": "The cell is strained slightly along each independent direction, its atoms are relaxed, and the elastic constants are read from the stresses, in the ground state's own method and magnetic order. The moduli are Hill's means for a dense polycrystal at 0 K. They say how a perfect crystal gives at first, and nothing of when it yields or breaks. Our DFT code, VASP or ABINIT gives the forces and stresses, and our own scripts fit the constants to them. Outside our DFT code they also relax the atoms, and they correct VASP's stress for its cutoff."}, "notes": ["VASP strained the relaxed crystal, in LAK."], "values": {"bulk_modulus_in_GPa": 73, "shear_modulus_in_GPa": 48, "Young's_modulus_in_GPa": 118}, "structure": {"cell": {"a": 5.732}, "sites": [["Al", "4a", 0, 0, 0], ["As", "4c", 0.25, 0.25, 0.25]], "relaxed_in": "LAK", "starting_structure": "a measured one from the Crystallography Open Database"}, "notes_on_the_results": {"notes": ["Elastic constants in GPa (atoms relaxed under strains of about 1%): C₁₁ = 117, C₁₂ = 50.2, C₄₄ = 60.6.", "A polycrystal, by Hill's mean: bulk modulus 72.6 GPa, shear modulus 47.8 GPa, Young's modulus 118 GPa, Poisson's ratio 0.23."]}, "run_times": {"this_calculation": ["The learned potential PET-OMat, finite-difference Hessian to precondition DFT's relaxation, 2 runs (2 atoms): 8 to 9 s each on 4 vCPUs (AMD EPYC).", "VASP, LAK relaxation in a fixed cell for the elastic constants, 2 runs (2 atoms, 7×7×7 k-mesh, 3 steps): 52 s each on 4 vCPUs (AMD EPYC).", "Together these used 8.1 vCPU-minutes."]}}